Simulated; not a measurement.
{"formula": "CaMg2Bi2", "space_group": "P-3m1", "property": "shifts of the vibrations at Γ with pressure", "method": {"name": "harmonic modes at Γ, from force constants by displacements in r²SCAN+rVV10, in cells with 2% less and more volume, with the shape and atoms relaxed", "program": "The DFT code, with our own scripts for the modes and their slopes", "known_error": "In our tests on 14 insulators without moments, half of 62 measured slopes, all under 10 cm⁻¹ per GPa, were met within 0.4, and nine in ten within 1.1."}, "notes": ["A Grüneisen parameter is −d ln ν/d ln V, and a slope is that times the frequency over the bulk modulus, both at zero pressure and 0 K.", "In our tests, two codes' Grüneisen parameters differed by up to 0.15 for lines above 170 cm⁻¹, and mostly by up to 0.4 for those from 90 to 150, and none under 90 was compared. For a line near 90 cm⁻¹ that pressure softens fast, they were −5.9 and −4.4.", "Polar modes are taken at their transverse frequencies.", "The vibrations are calculated without spin–orbit coupling, which can shift them with such heavy atoms.", "The remaining notes are on the crystal's structure and ground state.", "The ground state's two gaps alone don't show whether spin–orbit coupling has inverted the bands.", "Without spin–orbit coupling, the gap in r²SCAN+rVV10 of a compound of Pb, Bi or Po can be far wider than the real one, as it is in PbTe and Bi₂Te₃.", "With spin–orbit coupling a gap in r²SCAN+rVV10 is usually too narrow, unless the bands are inverted, so it needn't be nearer the real one than the gap without."], "values": {"highest_mode_slope_cm-1_per_GPa": 5.6, "highest_mode_gruneisen_parameter": 0.93, "least_gruneisen_parameter_of_modes_from_50_cm-1": 0.93, "modes": [{"frequency_cm-1": 60, "symmetry": "Eg", "allowed_in": "Raman", "gruneisen_parameter": 1.3, "slope_cm-1_per_GPa": 1.9, "kinetic_energy_and_motion": "Bi 94%"}, {"frequency_cm-1": 88, "symmetry": "A1g", "allowed_in": "Raman", "gruneisen_parameter": 1.1, "slope_cm-1_per_GPa": 2.4, "kinetic_energy_and_motion": "Bi 99%"}, {"frequency_cm-1": 136, "symmetry": "Eu", "allowed_in": "infrared", "gruneisen_parameter": 2.5, "slope_cm-1_per_GPa": 8.5, "kinetic_energy_and_motion": "Ca 92%"}, {"frequency_cm-1": 148, "symmetry": "A2u", "allowed_in": "infrared", "gruneisen_parameter": 1.9, "slope_cm-1_per_GPa": 7.2, "kinetic_energy_and_motion": "Ca 72%"}, {"frequency_cm-1": 205, "symmetry": "Eu", "allowed_in": "infrared", "gruneisen_parameter": 1.27, "slope_cm-1_per_GPa": 6.5, "kinetic_energy_and_motion": "Mg 89%; stretches Mg–Bi"}, {"frequency_cm-1": 211, "symmetry": "A1g", "allowed_in": "Raman", "gruneisen_parameter": 1.38, "slope_cm-1_per_GPa": 7.3, "kinetic_energy_and_motion": "Mg 99%; stretches Mg–Bi"}, {"frequency_cm-1": 225, "symmetry": "Eg", "allowed_in": "Raman", "gruneisen_parameter": 1.33, "slope_cm-1_per_GPa": 7.5, "kinetic_energy_and_motion": "Mg 94%; stretches Mg–Bi"}, {"frequency_cm-1": 242, "symmetry": "A2u", "allowed_in": "infrared", "gruneisen_parameter": 0.93, "slope_cm-1_per_GPa": 5.6, "kinetic_energy_and_motion": "Mg 77%, Ca 20%; stretches Mg–Bi"}], "bulk_modulus_GPa": 40, "percent_change_of_axes_for_1_percent_of_volume": {"a": 0.31, "c": 0.39}}, "measured": ["Measured: bulk modulus 37 GPa (synchrotron XRD in a diamond anvil cell).", "Measured: bulk modulus 36 GPa (resonant ultrasound spectroscopy)."], "structure": {"cell": {"a": 4.735, "c": 7.652}, "sites": [["Ca", "1a", 0, 0, 0], ["Mg", "2d", "1/3", "2/3", 0.3715], ["Bi", "2d", "1/3", "2/3", 0.7591]], "relaxed_in": "r²SCAN+rVV10", "starting_structure": "a measured one from the Crystallography Open Database"}, "ground_state": {"method": "r²SCAN+rVV10", "program": "dft", "energy_above_hull_meV_per_atom": 0, "magnetic_order": "none"}, "notes_on_the_results": {"notes": ["A separate calculation of its harmonic spectrum, by frozen waves, found no imaginary mode at its own wavevectors."]}, "run_times": {"this_property": ["r²SCAN+rVV10 relaxation in a fixed cell, 5 runs (5 atoms, 288 k-points): from 12 s (1 step) to 20 s (4 steps) on 4 vCPUs (Intel Xeon), summing to 79 s.", "r²SCAN+rVV10 finite-difference Γ-point phonons with their ground state, 4 runs (5 atoms): from 13 s (196 k-points) to 80 s (756 k-points) on 16 vCPUs, summing to 3.0 min.", "Together these used 54 vCPU-minutes."]}}